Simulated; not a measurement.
{"formula": "Sr4Sn2N", "space_group": "I4_1/amd", "property": "orbital make-up of the electronic states", "method": {"name": "r²SCAN, with Löwdin's projections of the states", "program": "our DFT code", "known_error": "In our tests on 61 crystals, our DFT code and VASP agreed within 0.05 eV on a centre and 1 point on a share nine times in ten, but another choice of orbitals often changes a share by 10 to 60% of itself, and typically moves a centre by 0.1 eV, or by 0.3 for an early metal's d and 0.7 for a metal's p."}, "notes": ["Our DFT code projects the states on free atoms' orbitals, made orthogonal by Löwdin's method, and our own script averages over energy, so counts and shares are approximate.", "A shell's centre is the mean energy of the middle 80% of its filled states, over all its element's atoms, and its marks are the means around their 10% and 90% points. Its count includes its share of the bonds, so a formally empty shell has one too.", "What a shell has below the lowest energy that is counted, as in the 2s bands of N, O and F, is left out, so its count can be short.", "Energies are from the Fermi level, and states are counted down to −12 eV, or −17 for Sn 5s. A shell may have gaps between its marks, so its centre is a mean and needn't be a level. Weight in a distant band can pull a mark far out, and the centre too.", "Densities of states are of both spins, and are converged to about 5%, except beside narrow peaks and in dips. Those at the Fermi level are averaged over about 0.1 eV, so beside a steep edge they take in its tail.", "The rest of the states lies in shells that aren't named, such as most elements' outer s, or in no orbital, as between the atoms. Most metals' empty p shells aren't projected on, so their neighbours' counts and shares take in part of that weight.", "The empty d shell of Sr is projected on for the shares, and not for the counts.", "The d shell of Sr is wide enough to take in part of the neighbours' states, so its weight at the Fermi level can be too high.", "These states are calculated without spin–orbit coupling, which would split Sn 5p."], "caution": "The crystal's structure or ground state is in some doubt; see the notes after the results.", "structure": {"origin_choice": 2, "cell": {"a": 5.228, "c": 30.198}, "sites": [["Sr", "8e", 0, 0.25, 0.1238], ["Sr", "8e", 0, 0.25, 0.7916], ["Sn", "8e", 0, 0.25, 0.2878], ["N", "4a", 0, 0.75, 0.125]], "relaxed_in": "r²SCAN", "starting_structure": "a calculated one, made by putting other elements into a structure from the Materials Project or the Crystallography Open Database and relaxing it with the learned potential PET-OMat"}, "values": {"filled_shells": {"Sn 5s": {"electrons_per_atom": 1.7, "centre_eV": -7.14, "lower_mark_eV": -8.1, "upper_mark_eV": -5.0}, "Sn 5p": {"electrons_per_atom": 3.7, "centre_eV": -1.84, "lower_mark_eV": -3.2, "upper_mark_eV": -0.7}, "N 2p": {"electrons_per_atom": 4.9, "centre_eV": -1.99, "lower_mark_eV": -2.8, "upper_mark_eV": -1.4}}, "states_at_the_fermi_level_per_eV_per_atom": 0.36, "mean_states_per_eV_per_atom_in_ranges_from_the_fermi_level": {"−1.5 to 0 eV": 0.41, "−0.3 to 0 eV": 0.36, "0 to 0.3 eV": 0.51, "0 to 1.5 eV": 0.36}, "shares_at_the_fermi_level_percent": {"Sn 5p": 45, "Sr 4d": 36, "Sn 5s": 5, "N 2p": 3, "the rest": 10}, "states_at_the_fermi_level_per_eV_per_atom_of_its_element": {"Sr 4d": 0.23, "Sn 5s": 0.066, "Sn 5p": 0.56, "N 2p": 0.074}}, "ground_state": {"method": "r²SCAN", "program": "our DFT code", "energy_above_hull_meV_per_atom": 81, "magnetic_order": "ferromagnetic", "kind_of_order_is_decided_in_this_method": false}, "notes_on_the_results": {"notes": ["Within 1.5 eV of the Fermi level the density of states, per eV and atom and averaged over about 0.1 eV, is highest (1.38) at the lower end of that range. Within 1.5 eV of the Fermi level it is lowest (0.11) at +1.05 eV.", "The remaining notes are on the crystal's structure and ground state.", "The magnetic order is undecided, since a rougher run with opposed spins, which are slight within the atomic spheres, ended near or below parallel spins and wasn't followed up. DFT often gives a metal weak moments that the real one lacks, so this one's may not be real."]}, "run_times": {"this_property": ["Our DFT code, r²SCAN single point with density of states, 2 runs (14 atoms, 7×7×7 k-mesh, 13×13×13 k-mesh for the density of states, spin-polarised): 2.2 min each on 16 vCPUs (AMD EPYC).", "Of these, the runs added for the analysis of the shells (methods run: r²SCAN) used 36 vCPU-minutes.", "Of these, the runs added for the analysis of the Fermi level (methods run: r²SCAN) used 35 vCPU-minutes.", "A calculation may also rest on runs that weren't added for it."]}}